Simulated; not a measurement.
{"formula": "CaPd2Au3", "space_group": "P6/mmm", "property": "relaxed structure and formation energy", "method": {"name": "r²SCAN", "program": "our DFT code", "known_error": "On alloys and other crystals with few anions or none in our tests, it missed measured formation enthalpies by 0.05 eV per atom and volumes by 1.5% on average. Its competing phases and elements may have used any of our builds. Put on one zero, their energies agreed within 0.13 meV per atom in nine of ten, but about one magnetic run in fifty ended in another state."}, "notes": ["A learned potential took the relaxation's first steps, and DFT finished it. No distortion of lower symmetry was looked for, except any that an order of spins or orbitals brings, so the crystal may be unstable against one.", "The values with spin–orbit coupling rest on a further run, with no atom moved. All the others leave it out. In our tests on six compounds, our DFT code and VASP differed by 0.01 eV per atom on average in the coupling's effect on the formation energy.", "The hull is built from a list of measured and predicted phases of these elements, in the same method. Most of those were relaxed by a learned potential and then loosely by DFT, which in a few left the potential's cell as it was.", "In our tests the cohesive energies of 22 transition metals missed by 0.4 eV per atom on average, and a compound carries its elements' errors in proportion.", "The states at the Fermi level are averaged over about 0.1 eV.", "The formation energy is relative to fcc Ca, fcc Pd (ferromagnetic in r²SCAN, unlike the real metal; the moments lower that metal by about 10 meV per Pd atom) and fcc Au.", "Our list of phases has no other structure of this formula, so none was compared."], "values": {"formation_energy_eV_per_atom": -0.497, "energy_above_hull_meV_per_atom": 5, "cohesive_energy_eV_per_atom": 3.92, "band_gap_eV": 0.0, "states_at_fermi_level_per_eV_per_atom": 0.26, "unenhanced_sommerfeld_coefficient_mJ_per_K2_per_mol_of_atoms": 0.6, "density_g_per_cm3": 11.95, "volume_Å3_per_atom": 19.54, "magnetic_order": "none", "formation_energy_with_spin_orbit_eV_per_atom": -0.509, "band_gap_with_spin_orbit_eV": 0.0, "states_at_fermi_level_with_spin_orbit_per_eV_per_atom": 0.27, "dimensions_of_bonding": 3, "is_polar": false, "nearest_neighbours_Å": {"Au–Au": 2.73, "Pd–Au": 2.77, "Ca–Pd": 3.15}, "neighbours": {"Ca": "6 Pd at 3.15 Å and 12 Au at 3.55 Å", "Pd": "6 Au at 2.77 Å, 3 Ca at 3.15 Å and 3 Pd at 3.15 Å", "Au": "4 Au at 2.73 Å, 4 Pd at 2.77 Å and 4 Ca at 3.55 Å [distorted icosahedron]"}, "lowest_mixture_of_other_formulas": [{"formula": "CaPd2Au4", "space_group": "I4/mmm", "share_of_atoms": 0.583, "formation_energy_eV_per_atom": -0.456, "structure_is_from": "OQMD"}, {"formula": "Ca2Pd3Au4", "space_group": "Fmmm", "share_of_atoms": 0.25, "formation_energy_eV_per_atom": -0.624, "structure_is_from": "Alexandria"}, {"formula": "CaPd3Au2", "space_group": "P6/mmm", "share_of_atoms": 0.167, "formation_energy_eV_per_atom": -0.481, "structure_is_from": "Alexandria"}], "energy_above_that_mixture_meV_per_atom": 5}, "structure": {"cell": {"a": 5.454, "c": 4.551}, "sites": [["Ca", "1a", 0, 0, 0], ["Pd", "2c", "1/3", "2/3", 0], ["Au", "3g", 0.5, 0, 0.5]], "relaxed_in": "r²SCAN", "before_relaxation": {"source": "a calculated one, made by putting other elements into a structure from the Materials Project or the Crystallography Open Database and relaxing it with the learned potential PET-OMat", "space_group": "P6/mmm", "cell": {"a": 5.499, "c": 4.605}, "sites": [["Ca", "1a", 0, 0, 0], ["Pd", "2c", "1/3", "2/3", 0], ["Au", "3g", 0.5, 0, 0.5]]}}, "notes_on_the_results": {"notes": ["The relaxed crystal is itself among the listed phases, one from Alexandria.", "No lower state came from starting with parallel spins."]}, "run_times": {"relaxation_and_ground_state": ["The learned potential PET-MAD, first guess at the structure, which DFT may not use (6 atoms): 12 s on 4 vCPUs (Intel Xeon).", "Our DFT code, r²SCAN single point, 5 runs (6 atoms): from 5 s (392 k-points, spin-polarised, light settings) to 13 s (891 k-points) on 4 vCPUs, summing to 49 s.", "Our DFT code, r²SCAN relaxation (6 atoms, 392 k-points, 5 steps): 14 s on 4 vCPUs (AMD EPYC 7R43).", "Our DFT code, r²SCAN relaxation (6 atoms, 891 k-points, 4 steps): 10 s on 16 vCPUs (AMD EPYC).", "Our DFT code, r²SCAN single point with band energies (6 atoms, 441 k-points, bands at 166 k-points): 7 s on 4 vCPUs (AMD EPYC 9R45).", "Our DFT code, r²SCAN single point with density of states (6 atoms, 189 k-points, 1,512-point k-mesh for the density of states): 15 s on 4 vCPUs (Intel Xeon Platinum 8488C).", "Our DFT code, r²SCAN+SOC single point with density of states (6 atoms, 189 k-points, 1,512-point k-mesh for the density of states): 28 s on 4 vCPUs (Intel Xeon Platinum 8488C).", "Together these used 11 vCPU-minutes."]}}